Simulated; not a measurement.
{"formula": "Ca2NiRhGe2", "space_group": "P-4m2", "property": "magnetic ground state among collinear orders", "method": {"name": "r²SCAN", "program": "dft", "known_error": "On metals of V to Ni other than oxides and halides in our tests, it told rightly whether a magnet has a net moment or is an antiferromagnet in 82 of 96, made strong magnets' net moments 14% too large on average, and gave moments to 13 of 22 that have no magnetic order. Its competing phases and elements may have used any of our builds. Put on one zero, their energies agreed within 0.13 meV per atom in nine of ten, but about one magnetic run in fifty ended in another state."}, "notes": ["The moments are spins alone, and a site's is that within a sphere whose radius is about 0.4 of its atom's shortest bond.", "The polarisation is averaged over about 0.1 eV.", "Moments that are too large can reverse the polarisation's sign, as they do in iron.", "In our tests r²SCAN made most magnetic metals' net moments too large, a few by over half. A weak moment can be several times too large, and even a large one may not be real."], "caution": "Some of these results are doubtful; see the notes after them.", "structure": {"cell": {"a": 4.167, "c": 6.806}, "sites": [["Ca", "2g", 0, 0.5, 0.3227], ["Ni", "1a", 0, 0, 0], ["Rh", "1b", 0.5, 0.5, 0], ["Ge", "2g", 0, 0.5, 0.8044]], "relaxed_in": "r²SCAN", "starting_structure": "a calculated one from the Open Quantum Materials Database"}, "values": {"magnetic_order": "ferromagnetic", "kind_of_order_is_decided_in_this_method": false, "net_moment_μB_per_formula_unit": 0.88, "magnetisation_T": 0.086, "site_moments_μB": {"Ni": 0.49, "Rh": 0.26}, "spin_polarisation_at_fermi_level_percent": 12, "list_of_orders": [{"order": "spins opposed in none of the Ni–Ni pairs at 4.17 Å and half at 6.81 Å", "energy_meV_per_magnetic_atom": -0.4}, {"order": "spins opposed in none of the Ni–Ni pairs at 4.17 Å and all at 6.81 Å", "energy_meV_per_magnetic_atom": -0.4}, {"order": "parallel spins", "energy_meV_per_magnetic_atom": 0}, {"order": "spins opposed in all of the Ni–Ni pairs at 4.17 Å and none at 6.81 Å (no moment on Rh)", "energy_meV_per_magnetic_atom": 12.0}]}, "ground_state": {"method": "r²SCAN", "program": "dft", "energy_above_hull_meV_per_atom": 52}, "notes_on_the_results": {"notes": ["By their coarse meshes of k-points, the list's energies can be several meV off.", "The magnetic order is undecided, since the lowest states are too close to rank with confidence. One of them has opposed spins and no net moment, and the values are for another. DFT often gives a metal weak moments that the real one lacks, so this one's may not be real.", "This is the lowest state found from 13 collinear starts. The list's distances and energies, per Ni or Rh atom, are from rougher runs with fewer k-points, on the structure relaxed from parallel spins. With the full k-points, and relaxed only where that promised a gain, the best other state (spins opposed in none of the pairs at 4.17 Å and all at 6.81 Å) lies 0.1 meV per Ni or Rh atom higher. The list leaves out further states, from +12.8 up."]}}